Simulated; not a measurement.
{"formula": "BaV6O11", "space_group": "Cmcm", "property": "vacancy", "of": {"defect": "Ba vacancy", "charge": 0}, "method": {"name": "r²SCAN+U (U = 1 eV on V) supercell, relaxed in a fixed cell", "program": "dft"}, "notes": ["It is in a ferromagnetic supercell of 108 atoms that repeats every 10.1 Å.", "In the compound the chemical potential of Ba is at most its element's, and wherever it is lower, the vacancy costs less by as much.", "Only the neutral defect was calculated, though in a crystal with a gap a charged one may cost less.", "The remaining notes are on the crystal's structure and ground state.", "In our tests on oxides, the gap in r²SCAN with a U missed measured ones by 0.5 eV on average, and was about as often too wide as too narrow.", "r²SCAN+U can choose the wrong magnetic order, or give one to a crystal that really has none.", "With a U, an order of the d orbitals can distort a crystal far more than it really does."], "values": {"formation_energy_with_its_atom_put_in_its_element_eV": 5.68, "element_as": "bcc Ba (space group Im-3m)", "change_of_net_moment_muB": -2.0}, "structure": {"cell": {"a": 5.801, "b": 10.159, "c": 13.315}, "sites": [["Ba", "4c", 0, 0.1692, 0.25], ["V", "4a", 0, 0, 0], ["V", "4c", 0, 0.834, 0.25], ["V", "8d", 0.25, 0.25, 0], ["V", "8f", 0, 0.4965, 0.6469], ["O", "4c", 0, 0.6529, 0.25], ["O", "8f", 0, 0.1716, 0.5847], ["O", "8f", 0, 0.3262, 0.0765], ["O", "8g", 0.2212, 0.4279, 0.25], ["O", "16h", 0.2429, 0.0885, 0.0783]], "relaxed_in": "r²SCAN+U (U = 1 eV on V)", "starting_structure": "a calculated one from the Materials Project"}, "ground_state": {"method": "r²SCAN+U", "program": "dft", "energy_above_hull_meV_per_atom": 10, "magnetic_order": "ferromagnetic"}, "notes_on_the_results": {"notes": ["Relaxing moves the nearest atoms: 12 O by 0.07 Å outwards on average; 2 V by 0.09 Å inwards.", "The crystal's gap in r²SCAN+U is 0.37 eV, and the vacancy leaves no level deep in it, and no free electrons or holes.", "If Ba's charge in the crystal is +2, as was assumed, its vacancy leaves two holes. A U can hold them on single atoms, so relaxations were started with them on chosen atoms, and with none chosen. In the lowest, they go mainly to 2 V at 3.3 Å, 1 V at 3.7 Å, 1 V at 5.5 Å and 1 V at 5.6 Å from the empty site. The moment within those atoms' spheres is 0.9 to 1.4 μB, against 1.1 to 1.4 in the crystal. Of the four starts, one ended in that state. The start on 2 V at 3.3 Å ended with them on 2 V at 3.3 Å, 0.03 eV higher. The start on 2 V at 5.5 Å ended with them on 2 V at 3.3 Å, 2 V at 3.7 Å and 1 V at 5.5 Å, at about the same energy. The start with none chosen ended with them on 2 V at 3.3 Å, 0.03 eV higher. No start put a lone hole on a single anion. Other placements may be lower.", "The vacancy is set against the supercell relaxed without it, which lies 0.05 eV above the undistorted crystal. A learned potential (PET-OMat) gave DFT its first guess. It finds the crystal itself ready to distort, which may be its own error, so it didn't look for other minima, and one may be lower. Two further starting structures for DFT had a new bond between two of the vacancy's anions. Those gave no clearly lower form.", "The remaining notes are on the crystal's structure and ground state.", "The crystal's relaxation began in space group P6_3/mmc with 36 atoms in the primitive cell, and didn't keep that symmetry."]}, "run_times": {"this_property": ["The learned potential PET-OMat, relaxations of a supercell with a vacancy (107 atoms, 1 defect position): 88 s on 16 vCPUs (AMD EPYC).", "r²SCAN+U relaxation in a fixed cell, 11 runs (16 k-points, spin-polarised): from 6.5 min (107 atoms, 9 steps) to 70 min (107 atoms, 38 steps) on 16 vCPUs (AMD EPYC), summing to 5.5 h.", "r²SCAN+U single point, 3 runs (spin-polarised): from 21 s (36 atoms, 48 k-points) to 9.0 min (107 atoms, 45 k-points) on 16 vCPUs (AMD EPYC), summing to 12 min.", "r²SCAN+U single point (108 atoms, 45 k-points, spin-polarised): 9.2 min on 32 vCPUs (AMD EPYC).", "Together these used 96 vCPU-hours.", "Its runs, timed or not, include those on the perfect crystal, but not any shared ones behind its element's energy."]}}